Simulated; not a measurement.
{"series": "Exchange of F in MF4 with SiH4, giving the hydride and SiH3–F, in the gas", "what_changes": "the central atom, M", "about": "These values are gathered from the members' own records, and the series may have further members that aren't given here. A pair of members is compared in the methods that have both. The methods disagree on it if two put it in opposite orders, each by more than any stated margin, and it's otherwise too close to tell if one is within that margin. Signs are counted likewise. A percentage is null where the mean size is within the margin. Agreement between methods doesn't show that they're right.", "quantities": [{"quantity": "the reaction's enthalpy at 298 K, in kJ/mol", "methods_and_checks": ["Single points, in Gaussian bases, on PBE0-D3(BJ) structures, with shared vibrational and spin–orbit terms. CCSD(T) is in a triple-zeta basis, with MP2's correction to quadruple zeta. A member may never have been made. The check that follows covers only the members that are marked as within it. On 30 measured exchange enthalpies (nearly all the mean, per ligand, of replacing all of a centre's halides, methyls or hydrides with HF or water), ωB97M-V is off by a mean of 5 kJ/mol (11%), and passes the marks that were set beforehand."], "members": [{"member": "TiF4", "ωB97M-V": 71.0, "PBE0-D3(BJ)": 82.8, "r²SCAN-D4": 91.7, "ωB97M(2)": 81.1, "CCSD(T)": 71.5}, {"member": "MoF4", "ωB97M-V": -47.6, "PBE0-D3(BJ)": -40.0, "r²SCAN-D4": -37.7, "ωB97M(2)": -40.9, "CCSD(T)": -59.1}, {"member": "WF4", "note": "In ωB97M-V, the saddle is a mixture of spins (⟨S²⟩ is 0.43, against 0.00 for a pure singlet), and its energy isn't corrected for that.", "ωB97M-V": -2.0, "PBE0-D3(BJ)": -10.6, "r²SCAN-D4": 5.6, "ωB97M(2)": 12.6, "CCSD(T)": 5.1}], "agreement": {"margin": 4.0, "all methods": {"on_each_member's_sign": {"agree": 2, "disagree": 1}, "on_each_pair's_order": {"agree": 3, "disagree": 0}}, "PBE0-D3(BJ) against ωB97M-V": {"on_each_member's_sign": {"agree": 2, "disagree": 0, "too_close_to_tell": 1}, "on_each_pair's_order": {"agree": 3, "disagree": 0}, "mean_difference": 3.6, "mean_absolute_difference_as_percent_of_the_mean_size": 23.2, "mean_absolute_difference_in_changes_between_members_as_percent_of_their_mean_size": 17.2}, "r²SCAN-D4 against ωB97M-V": {"on_each_member's_sign": {"agree": 2, "disagree": 0, "too_close_to_tell": 1}, "on_each_pair's_order": {"agree": 3, "disagree": 0}, "mean_difference": 12.7, "mean_absolute_difference_as_percent_of_the_mean_size": 31.7, "mean_absolute_difference_in_changes_between_members_as_percent_of_their_mean_size": 11.0}, "ωB97M(2) against ωB97M-V": {"on_each_member's_sign": {"agree": 2, "disagree": 0, "too_close_to_tell": 1}, "on_each_pair's_order": {"agree": 3, "disagree": 0}, "mean_difference": 10.5, "mean_absolute_difference_as_percent_of_the_mean_size": 26.0, "mean_absolute_difference_in_changes_between_members_as_percent_of_their_mean_size": 6.7}, "CCSD(T) against ωB97M-V": {"on_each_member's_sign": {"agree": 2, "disagree": 0, "too_close_to_tell": 1}, "on_each_pair's_order": {"agree": 3, "disagree": 0}, "mean_difference": -1.3, "mean_absolute_difference_as_percent_of_the_mean_size": 15.8, "mean_absolute_difference_in_changes_between_members_as_percent_of_their_mean_size": 15.7}}}, {"quantity": "the saddle point's enthalpy over the separate reactants at 298 K, in kJ/mol", "methods_and_checks": ["Single points, in Gaussian bases, on PBE0-D3(BJ) structures, with shared vibrational and spin–orbit terms. CCSD(T) is in a triple-zeta basis, with MP2's correction to quadruple zeta. A member may never have been made. The check that follows covers only the members that are marked as within it. A check on 9 measured activation energies (of β-hydride elimination from alkyls of B, Al and Ga, and of the decay of SiH4, Si2H6 and GeH4) missed its marks, as only 5 gave a saddle in PBE0. With ωB97M-V added for such saddles, 9 of the same cases give one, and ωB97M-V is off by a mean of 10 kJ/mol (6.3%), and most on Si2H6, whose saddle lies under its products. Its changes between like molecules are 83% off, and too few are clear for a verdict. Any complex of the two reactants isn't calculated here. Where a Lewis acid meets a base such as NH3 or H2O, the barrier from their complex can be higher by 100 kJ/mol or more."], "members": [{"member": "TiF4", "ωB97M-V": 106.8, "PBE0-D3(BJ)": 103.6, "r²SCAN-D4": 101.6, "ωB97M(2)": 110.3, "CCSD(T)": 104.9}, {"member": "WF4", "note": "The saddle is a singlet, and leads to products of that spin or to their complex. Reaching the triplet product needs a change of spin, and a saddle in that spin may lie lower. Oxidative addition followed by reductive elimination, a common path on a centre with d electrons to spare, wasn't searched. In ωB97M-V, the saddle is a mixture of spins (⟨S²⟩ is 0.43, against 0.00 for a pure singlet), and its energy isn't corrected for that.", "ωB97M-V": 53.0, "PBE0-D3(BJ)": 44.1, "r²SCAN-D4": 42.3, "ωB97M(2)": 60.2, "CCSD(T)": 63.8}], "agreement": {"margin": 4.0, "all methods": {"on_each_member's_sign": {"agree": 2, "disagree": 0}, "on_each_pair's_order": {"agree": 1, "disagree": 0}}, "PBE0-D3(BJ) against ωB97M-V": {"on_each_member's_sign": {"agree": 2, "disagree": 0}, "on_each_pair's_order": {"agree": 1, "disagree": 0}, "mean_difference": -6.05, "mean_absolute_difference_as_percent_of_the_mean_size": 7.6, "mean_absolute_difference_in_changes_between_members_as_percent_of_their_mean_size": 10.6}, "r²SCAN-D4 against ωB97M-V": {"on_each_member's_sign": {"agree": 2, "disagree": 0}, "on_each_pair's_order": {"agree": 1, "disagree": 0}, "mean_difference": -7.95, "mean_absolute_difference_as_percent_of_the_mean_size": 9.9, "mean_absolute_difference_in_changes_between_members_as_percent_of_their_mean_size": 10.2}, "ωB97M(2) against ωB97M-V": {"on_each_member's_sign": {"agree": 2, "disagree": 0}, "on_each_pair's_order": {"agree": 1, "disagree": 0}, "mean_difference": 5.35, "mean_absolute_difference_as_percent_of_the_mean_size": 6.7, "mean_absolute_difference_in_changes_between_members_as_percent_of_their_mean_size": 6.9}, "CCSD(T) against ωB97M-V": {"on_each_member's_sign": {"agree": 2, "disagree": 0}, "on_each_pair's_order": {"agree": 1, "disagree": 0}, "mean_difference": 4.45, "mean_absolute_difference_as_percent_of_the_mean_size": 7.9, "mean_absolute_difference_in_changes_between_members_as_percent_of_their_mean_size": 23.6}}}]}